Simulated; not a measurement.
{"formula": "Ta14WSn", "space_group": "Cmmm", "property": "plasma frequency and Fermi velocity", "method": {"name": "r²SCAN", "program": "The DFT code and BoltzTraP2 26.3.1", "known_error": "In our tests on 28 metals, its plasma frequencies missed the measured ones by 13% in the median and were mostly too high, most of all in the magnets Fe and FeSn, at 1.7 and 2.6 times the measured."}, "notes": ["BoltzTraP2 interpolated the bands from 6636 irreducible k-points. The sums over the Fermi surface are at 300 K, without spin–orbit coupling. The plasma frequency is Drude's, unscreened. All electrons are taken to have one mean free path λ, which isn't calculated. Correlations that make electrons heavier are left out."], "structure": {"cell": {"a": 6.629, "b": 9.368, "c": 9.295}, "sites": [["Ta", "2a", 0, 0, 0], ["Ta", "2b", 0.5, 0, 0], ["Ta", "4e", 0.25, 0.25, 0], ["Ta", "4f", 0.25, 0.25, 0.5], ["Ta", "8n", 0, 0.2463, 0.2495], ["Ta", "8o", 0.2625, 0, 0.2496], ["W", "2c", 0.5, 0, 0.5], ["Sn", "2d", 0, 0, 0.5]], "relaxed_in": "r²SCAN", "starting_structure": "a calculated one from the Alexandria database"}, "values": {"plasma_frequency_eV": 4.46, "rms_fermi_velocity_1e5_m_per_s": 3.56, "resistivity_times_mean_free_path_1e-16_ohm_m2": 9.57, "lowest_plasma_frequency_eV": 3.66, "highest_plasma_frequency_eV": 5.55, "resistivity_times_mean_free_path_along_best_axis_1e-16_ohm_m2": 6.25, "resistivity_times_mean_free_path_along_worst_axis_1e-16_ohm_m2": 13.9}, "ground_state": {"method": "r²SCAN", "program": "dft", "energy_above_hull_meV_per_atom": 50, "magnetic_order": "none"}, "notes_on_the_results": {"notes": ["The plasma frequency is 5.55 eV along a, 3.95 along b and 3.66 along c, with a root mean square of 4.46. On their own k-mesh, these sums have 1.08 states per eV and atom at the Fermi level.", "The resistivity times λ is 6.25 × 10⁻¹⁶ Ω m² along a, 12.2 along b and 13.9 along c, with a harmonic mean of 9.57."]}, "run_times": {"this_property": ["r²SCAN single point with band energies, 19 runs (16 atoms, 144 k-points): from 8 s (bands at 55 k-points) to 1.9 min (bands at 320 k-points) on 16 vCPUs, summing to 16 min.", "BoltzTraP2, band interpolation and Boltzmann transport, 5 runs (16 atoms, 14 bands): from 3 s (55 irreducible k-points) to 34 s (2,316 irreducible k-points) on 4 vCPUs (AMD EPYC), summing to 52 s.", "BoltzTraP2, band interpolation and Boltzmann transport (16 atoms, 14 bands, 6,636 irreducible k-points): 2.6 min on 32 vCPUs (Intel Xeon).", "Together these used 5.7 vCPU-hours."]}}